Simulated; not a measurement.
{"formula": "Sc4C3", "space_group": "I-43d", "property": "surface energy and band edges", "of": {"face": "(2 1 1)", "terminations": ["Sc, with Sc at 0.29 Å and C at 0.66 Å beneath it as cut", "Sc, with C at 0.58 Å beneath it as cut"]}, "method": {"name": "r²SCAN on a slab", "program": "dft"}, "notes": ["The cut breaks 31.5 Sc–C (2.25 to 2.78 Å) bonds per nm², for the two new faces together.", "The slab's two sides differ, so its energy and stress are their means, and any pair of numbers is in the order of the terminations.", "The slab is bare and stoichiometric. A learned potential (PET-OMat) chose its cut.", "The remaining notes are on the crystal's structure and ground state.", "In an intermetallic compound, boride, carbide or silicide of a transition metal, the gap in r²SCAN can be too wide as well as too narrow."], "caution": "Some of these results are doubtful; see the notes after them.", "structure": {"cell": {"a": 7.203}, "sites": [["Sc", "16c", 0.0491, 0.0491, 0.0491], ["C", "12a", 0.375, 0, 0.25]], "relaxed_in": "r²SCAN", "starting_structure": "a calculated one from the Materials Project", "slab": {"atoms": 84, "thickness_A": 17.6, "surface_cell": {"a": 6.24, "b": 10.19, "gamma": 90.0}}}, "values": {"mean_surface_energy_J_per_m2": null, "ionisation_energy_eV": null, "electron_affinity_eV": null}, "ground_state": {"method": "r²SCAN", "program": "dft", "energy_above_hull_meV_per_atom": 0, "magnetic_order": "none"}, "notes_on_the_results": {"notes": ["As cut, the slab has an electric field inside, from a polar cut or from charge that passes between its sides, and it wasn't relaxed. Another termination of this face needn't have one. Such a field tilts a slab's levels, and makes its energy depend on its thickness. So its figures are unreliable, and none is given as a value."], "on_the_method": {"known_error": "None applies, since it gives no value."}}, "run_times": {"this_property": ["The learned potential PET-OMat, first guess at the structure, which DFT may not use (14 atoms): 6 s on 4 vCPUs (AMD EPYC).", "The learned potential PET-OMat, screening and relaxations of candidate slabs, 4 runs (at most 128 atoms): from 45 s (1 face) to 6.7 min (9 faces) on 16 vCPUs, summing to 12 min.", "r²SCAN relaxation in a fixed cell, 6 runs (cell with vacuum): from 4.0 min (42 atoms, 25 k-points, 4 steps) to 16 min (70 atoms, 25 k-points, 7 steps) on 16 vCPUs, summing to 59 min.", "r²SCAN single point, 14 runs: from 43 s (42 atoms, 9 k-points, cell with vacuum) to 47 min (112 atoms, 40 k-points, cell with vacuum) on 16 vCPUs, summing to 1.7 h.", "r²SCAN single point, 6 runs (14 atoms): from 11 s (175 k-points) to 96 s (1,160 k-points) on 4 vCPUs (AMD EPYC), summing to 4.0 min.", "r²SCAN single point with band energies (70 atoms, 64 k-points, bands at 16 k-points, cell with vacuum): 15 min on 16 vCPUs (AMD EPYC).", "r²SCAN single point with band energies (14 atoms, 5×5×5 k-mesh, bands at 1 k-point): 4 s on 4 vCPUs (AMD EPYC).", "HSE06 single point with band energies (14 atoms, 5×5×5 k-mesh, bands at 2 k-points): 57 s on 16 vCPUs (AMD EPYC).", "HSE06 single point, 2 runs (cell with vacuum): 21 min (42 atoms, 9 k-points) and 26 min (56 atoms, 6 k-points) on 16 vCPUs (Intel Xeon).", "Together these used 63 vCPU-hours.", "These runs were for 5 cuts of its faces together."]}}